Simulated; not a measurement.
{"formula": "Ti4ZnAlN2", "space_group": "P-6m2", "property": "plasma frequency and Fermi velocity", "method": {"name": "r²SCAN", "program": "The DFT code and BoltzTraP2 26.3.1", "known_error": "In our tests on 28 metals, its plasma frequencies missed the measured ones by 13% in the median and were mostly too high, most of all in the magnets Fe and FeSn, at 1.7 and 2.6 times the measured."}, "notes": ["BoltzTraP2 interpolated the bands from 2728 irreducible k-points. The sums over the Fermi surface are at 300 K, without spin–orbit coupling. The plasma frequency is Drude's, unscreened. All electrons are taken to have one mean free path λ, which isn't calculated. Correlations that make electrons heavier are left out."], "structure": {"cell": {"a": 2.987, "c": 13.471}, "sites": [["Ti", "2g", 0, 0, 0.3343], ["Ti", "2h", "1/3", "2/3", 0.1636], ["Zn", "1a", 0, 0, 0], ["Al", "1d", "1/3", "2/3", 0.5], ["N", "2i", "2/3", "1/3", 0.2472]], "relaxed_in": "r²SCAN", "starting_structure": "a calculated one from the Open Quantum Materials Database"}, "values": {"plasma_frequency_eV": 2.4, "rms_fermi_velocity_1e5_m_per_s": 2.84, "resistivity_times_mean_free_path_1e-16_ohm_m2": 25.8, "lowest_plasma_frequency_eV": 1.73, "highest_plasma_frequency_eV": 2.68, "resistivity_times_mean_free_path_along_best_axis_1e-16_ohm_m2": 22.5, "resistivity_times_mean_free_path_along_worst_axis_1e-16_ohm_m2": 36.3}, "ground_state": {"method": "r²SCAN", "program": "dft", "energy_above_hull_meV_per_atom": 15, "magnetic_order": "none"}, "notes_on_the_results": {"notes": ["The plasma frequency is 2.68 eV in the ab plane and 1.73 along c, with a root mean square of 2.40. On their own k-mesh, these sums have 0.36 states per eV and atom at the Fermi level.", "The resistivity times λ is 22.5 × 10⁻¹⁶ Ω m² in the ab plane and 36.3 along c, with a harmonic mean of 25.8."]}, "run_times": {"this_property": ["r²SCAN single point with band energies, 2 runs (8 atoms, 507 k-points): 11 s (bands at 90 k-points) and 14 s (bands at 156 k-points) on 4 vCPUs (AMD EPYC).", "r²SCAN single point with band energies, 8 runs (8 atoms, 507 k-points): from 11 s (bands at 384 k-points) to 22 s (bands at 1,364 k-points) on 16 vCPUs (AMD EPYC), summing to 2.1 min.", "BoltzTraP2, band interpolation and Boltzmann transport, 5 runs (8 atoms, 6 bands): from 3 s (90 irreducible k-points) to 68 s (2,728 irreducible k-points) on 4 vCPUs (AMD EPYC), summing to 89 s.", "Together these used 41 vCPU-minutes."]}}